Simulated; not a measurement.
{"formula": "RbAg2CrCl8", "space_group": "P-1", "property": "refractive index and optical absorption", "method": {"name": "r²SCAN+U+rVV10 by independent particles, moved to HSE06's gap, without excitons, local fields, phonons or spin–orbit coupling", "program": "dft", "known_error": "We have no test on magnets, and in our tests on 54 other crystals with direct gaps over 1.2 eV, it missed the refractive index measured below the gap by 3% on average."}, "notes": ["HSE06 can hold up moments and open a false gap in a compound that is really a metal, as many with one d electron or a mixed valence are.", "The onsets share the error of HSE06's gap. In our tests on 44 magnetic insulators of 3d metals, HSE06 missed the measured gap, mostly an edge of absorption, by 0.7 eV on average, and was usually too wide.", "The remaining notes are on the crystal's structure and ground state.", "r²SCAN+U+rVV10 can choose the wrong magnetic order, or give one to a crystal that really has none."], "caution": "Some of these results are doubtful; see the notes after them.", "values": {"refractive_index_at_long_wavelengths": 2.17, "electronic_permittivity": 4.82, "refractive_index_at_589_nm": 1.81, "refractive_index_at_589_nm_by_polarisation": {"at 16° from b": 1.19, "at 20° from a": 1.85, "at 40° from c": 2.38}, "birefringence_at_long_wavelengths": 0.751, "birefringence_at_589_nm": 1.186, "abbe_number": null, "onset_of_direct_absorption_at_1_per_μm_eV": 1.42, "onset_above_band_gap_eV": 0.02, "onset_of_direct_absorption_at_10_per_μm_eV": 1.45, "direct_absorption_at_589_nm_per_μm": 7.9, "efficiency_of_an_ideal_solar_cell_0.5_μm_thick_by_direct_absorption_percent": 32.5}, "structure": {"cell": {"a": 6.199, "b": 6.424, "c": 8.181, "alpha": 72.77, "beta": 83.53, "gamma": 88.07}, "sites": [["Rb", "1a", 0, 0, 0], ["Ag", "2i", 0.4227, 0.4915, 0.2183], ["Cr", "1g", 0, 0.5, 0.5], ["Cl", "2i", 0.1121, 0.5119, 0.7634], ["Cl", "2i", 0.2579, 0.226, 0.4843], ["Cl", "2i", 0.2622, 0.7647, 0.3507], ["Cl", "2i", 0.4965, 0.2214, 0.0608]], "relaxed_in": "r²SCAN+U+rVV10 (U = 1 eV on Cr)", "starting_structure": "a calculated one from the Alexandria database"}, "ground_state": {"method": "r²SCAN+U+rVV10", "program": "dft", "energy_above_hull_meV_per_atom": 55, "magnetic_order": "antiferromagnetic"}, "notes_on_the_results": {"notes": ["Every transition is moved up by 0.96 eV, which makes the least direct gap 1.42 eV, as in HSE06. The band gap in HSE06 is 1.40 eV, and without phonons nothing is absorbed between the two.", "The transition across r²SCAN+U+rVV10's least direct gap is weak: its Kane energy 2|p|²/m is 0.08 eV, as a mean over polarisations. No transition at that point up to 3.0 eV higher has a mean Kane energy of 1 eV. But absorption is strong just above that gap, so the transition across the least direct gap doesn't describe the edge.", "Some polarisation reaches 1 per μm at 1.42 eV, and at 1.98 eV all of them do, a spread of 0.57 eV. The first polarisation lies at 20° from b and the last at 15° from a, 84° apart.", "Up to 8 eV, the mean ε₂, smoothed by 0.1 eV, has 5 peaks, of which the lowest in energy and the most prominent are 4.1 at 1.7 eV, 2.7 at 3.1 eV, 2.6 at 3.6 eV and 2.1 at 6.1 eV.", "Light of 589 nm lies above the direct gap, so the index there is the real part of a complex one, which we haven't tested and which can change fast with the wavelength. The mean index rises by 0.2183 from 656 to 486 nm, for an Abbe number of 3.8, which doesn't count, since the crystal absorbs at or near those wavelengths.", "The mean indices, the absorption, its onsets and the efficiency are from n and k averaged over the three principal polarisations, whose permittivities are the eigenvalues of the complex tensor. The electronic permittivity is the mean of those eigenvalues in the static limit, and so needn't be the mean index squared. At 589 nm the three polarisations have indices of 1.20, 1.85 and 2.38, and coefficients 4πk/λ of 20, 0.51 and 2.7 per μm. The onsets that are given for single polarisations are for linear ones, which needn't be these. Where the polarisations differ much, a real film or powder can be far from their mean, depending on its grains' size and orientation.", "Sunlight (AM1.5G) offers 33.1 mA/cm² above the band gap of 1.40 eV, of which a film 500 nm thick on a mirror, with no reflection at its front, absorbs 32.2. With only the radiative loss of a perfect absorber with that gap, a film's efficiency would be 32.5%. That is as uncertain as the absorption near the edge.", "The shift exceeds the gap that it corrects, so the strength of the absorption near the edge is uncertain. Where that absorption is strong, the index is uncertain too, even at long wavelengths. In a magnet one shift for all transitions is crude, and those within an ion's own shell, which colour many such crystals, are missing.", "The remaining notes are on the crystal's structure and ground state.", "The crystal has moments on Ag, which has no U, and in our tests on such compounds the gap in r²SCAN+U+rVV10 was typically a third of HSE06's."]}, "run_times": {"this_property": ["HSE06 single point with band energies (24 atoms, 18 k-points, bands at 9 k-points, spin-polarised): 1.8 min on 32 vCPUs (Intel Xeon).", "r²SCAN+U+rVV10 single point with independent-particle optics (24 atoms, 72 k-points, 239 bands, k·p interpolation between the k-points, spin-polarised): 4.0 min on 16 vCPUs (Intel Xeon).", "r²SCAN+U+rVV10 single point with independent-particle optics (24 atoms, 72 k-points, 1 k-point for the optics, 41 empty bands, spin-polarised): 2.3 min on 16 vCPUs (Intel Xeon).", "Together these used 2.7 vCPU-hours."]}}